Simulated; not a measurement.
{"formula": "Ca2Pt4AgGe3", "space_group": "P-4m2", "property": "electric field gradients and quadrupole couplings", "method": {"name": "r²SCAN", "program": "dft", "known_error": "These runs use's own PAW data, which differ from the ground state's."}, "notes": ["The gradients are for atoms at rest. Vzz is the tensor's principal value of largest size. A coupling is the size of eQVzz/h, for the isotope's tabulated quadrupole moment Q (Stone, IAEA, INDC(NDS)-0833, 2021). A site's number counts its element's sites in the structure's order.", "Spin–orbit coupling is left out, which can move the gradients at and beside Pt. In our tests it moved some heavy elements' by next to nothing, and Bi's in Bi₂Se₃ by over half."], "caution": "Some of these results are doubtful; see the notes after them.", "values": {"sites": {"Ca": {"Vzz_1e21_V_per_m2": 1.42, "asymmetry": 0.06, "isotope": "43Ca", "quadrupole_coupling_size_MHz": 1.4, "highest_NQR_line_MHz": 0.3}, "Pt1": {"Vzz_1e21_V_per_m2": 4.13, "asymmetry": 0.0, "Vzz_axis": "along c"}, "Pt2": {"Vzz_1e21_V_per_m2": 2.78, "asymmetry": 0.0, "Vzz_axis": "along c"}, "Pt3": {"Vzz_1e21_V_per_m2": 11.6, "asymmetry": 0.82, "Vzz_axis": "at right angles to c"}, "Ag": {"Vzz_1e21_V_per_m2": 0.15, "asymmetry": 0.0}, "Ge1": {"Vzz_1e21_V_per_m2": -3.81, "asymmetry": 0.0, "isotope": "73Ge", "quadrupole_coupling_size_MHz": 18.1, "highest_NQR_line_MHz": 3.01}, "Ge2": {"Vzz_1e21_V_per_m2": -5.93, "asymmetry": 0.09, "isotope": "73Ge", "quadrupole_coupling_size_MHz": 28.1, "highest_NQR_line_MHz": 4.68}}}, "structure": {"cell": {"a": 4.2, "c": 10.789}, "sites": [["Ca", "2g", 0, 0.5, 0.2519], ["Pt", "1a", 0, 0, 0], ["Pt", "1b", 0.5, 0.5, 0], ["Pt", "2g", 0, 0.5, 0.6501], ["Ag", "1c", 0.5, 0.5, 0.5], ["Ge", "1d", 0, 0, 0.5], ["Ge", "2g", 0, 0.5, 0.8714]], "relaxed_in": "r²SCAN", "starting_structure": "a calculated one from the Alexandria database"}, "ground_state": {"method": "r²SCAN", "program": "dft", "energy_above_hull_meV_per_atom": 52, "magnetic_order": "none"}, "notes_on_the_results": {"notes": ["By Löwdin's projections in the DFT code, Pt1's d orbitals hold 9.01 electrons, and dxy + dx²−y² − (dxz + dyz)/2 − dz² is −0.06, with z along the axis of Vzz; Pt2's d orbitals hold 9.01 electrons, and dxy + dx²−y² − (dxz + dyz)/2 − dz² is −0.05, with z along the axis of Vzz; Pt3's d orbitals hold 9.12 electrons, and dxy + dx²−y² − (dxz + dyz)/2 − dz² is −0.13, with z along the axis of Vzz. These counts move charge from anions to cations, so they compare only between sites with like neighbours, and to about 0.03 electron. A positive imbalance makes Vzz more positive, but uneven p orbitals, which aren't counted, often outweigh it.", "The gradient at Pt1, Pt2 and Pt3 is what is left of large parts that cancel.", "At Ca, Ag, Ge1 and Ge2, a coarser mesh of k-points may change the gradient by up to a quarter, or by 0.04 × 10²¹ V/m² where it is small.", "We haven't compared a gradient at Pt1, Pt2 and Pt3 with measurement, so the known error doesn't cover it.", "Where the asymmetry is near 1, Vzz's sign and axis say little."]}, "run_times": {"this_property": ["r²SCAN single point with electric field gradients (10 atoms, 2,000 k-points): 78 s on 4 vCPUs (Intel Xeon).", "r²SCAN single point with electric field gradients on a coarser k-mesh as a check (10 atoms, 968 k-points): 2.0 min on 4 vCPUs (Intel Xeon).", "r²SCAN single point (10 atoms, 432 k-points): 27 s on 4 vCPUs (AMD EPYC).", "Together these used 15 vCPU-minutes."]}}